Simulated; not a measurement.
{"formula": "PtS2", "space_group": "P-3m1", "property": "the optical frequencies, with the atoms that move in each", "method": {"name": "lattice dynamics at Γ, starting from the crystal as relaxed in B3LYP", "program": "our DFT code", "run_in": "B3LYP", "as_run": ["Our DFT code calculated the vibrations at Γ by perturbation theory in B3LYP, for the relaxed crystal."], "in_general": "The harmonic frequencies at the zone centre of the primitive cell are calculated in the ground state's own method and magnetic order, for a metal or an insulator. They leave out the longitudinal shift, anharmonicity and the rest of the zone, so they can't show that a crystal is stable. Against 15 or more crystals' measurements, r²SCAN's and HSE06's highest frequency was typically 2 or 3% off, more if soft. Our DFT code gives the force constants, or VASP the forces on displaced atoms, from which our own scripts take them. The scripts impose the crystal's symmetry and the acoustic sum rule, and find the modes."}, "notes": ["Our DFT code calculated the vibrations at Γ by perturbation theory in B3LYP, for the relaxed crystal."], "caution": "Some of these results are doubtful; see the notes after them.", "values": {"lowest_optical_vibration_at_Γ_in_cm⁻¹": 300, "highest_vibration_at_Γ_without_the_longitudinal_shift_in_cm⁻¹": 332}, "structure": {"cell": {"a": 3.584, "c": 9.375}, "sites": [["Pt", "1a", 0, 0, 0], ["S", "2d", "1/3", "2/3", 0.1324]], "relaxed_in": "B3LYP", "starting_structure": "a measured one from the Crystallography Open Database"}, "notes_on_the_results": {"notes": ["Optical vibrations at Γ in cm⁻¹, each with the element that has the largest share of its kinetic energy: 300 (×2, 100% S), 311 (×2, 75% S), 331 (100% S), 332 (75% S). In a polar crystal these are the transverse frequencies.", "Each element's frequency in cm⁻¹, if one of its atoms moved in every primitive cell, all in step, with the other atoms held, as a root mean square over sites and directions: Pt 158 and S 294. That leaves out the forces between an atom and its own copies, the nearest 3.6 Å away, so an atom that moved alone could be far faster. The root mean square of all the frequencies at Γ, with the three acoustic ones as zero, is 257 cm⁻¹."], "on_the_method": {"caveats": ["Its layers, chains or molecules are all but unbound in this functional, so its volume probably depends on where the relaxation stopped."]}}, "run_times": {"this_calculation": ["Our DFT code, B3LYP DFPT Γ-point phonons with their ground state (3 atoms, 144 k-points): 5.5 min on 16 vCPUs (Intel Xeon)."]}}